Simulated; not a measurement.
{"conductor": "Mo (bcc)", "space_group": "Im-3m (229)", "shape": "a free-standing (111) film", "atoms_in_the_bare_cut's_repeat": "Mo8", "cover_on_the_upper_face": "H", "nominal_thickness_nm_at_r²SCAN's_lattice": 0.73, "series": ["The (111) films of Mo (bcc), with H on the upper face", "Covers on the 0.73 nm (111) film of Mo (bcc)"], "about": "The ballistic conductance counts the channels that are open along the current, with the atoms at rest. It's the most that this perfect periodic structure could pass, with ideal contacts, and isn't a resistivity: a real line conducts far less once it's longer than a mean free path, and roughness can scatter its surface's states most.", "method": "Plane-wave PAW DFT in VASP, in r²SCAN, PBEsol and RPBE, at 450 eV, with the datasets H and Mo_pv, about 13 Å of vacuum and no dipole correction. The structure is r²SCAN's, and in PBEsol and RPBE it's scaled evenly to that method's own bulk volume, without being relaxed again. The self-consistent run, which gives the work function, has a Gaussian smearing of 0.06 eV, and k-points that span 60 Å or more. In its fixed potential we took the bands and their slopes at 1417 k-points in r²SCAN, on a mesh that is 3 times as fine near the Fermi level. Our own script then continued each level linearly across its cell of that mesh, found the chemical potential at 300 K, and averaged the number of open channels over the electrons' energies. The bulk's values are calculated likewise, along the same direction. The nominal thickness is that of a layer that holds the conductor's atoms at the bulk's mean volume for an atom. The adsorption energy is over the bare film and half of a molecule of H2, at 0 K and with no zero-point energy, so a negative one binds. 1 fΩ m² is 10⁻¹⁵ Ω m², and one quantum is 77.5 µS.", "structure_found_by": "It's a flat cut through the crystal. It keeps r²SCAN's bulk lattice along its plane, in the shortest repeat. PBEsol relaxed all its atoms, both as cut and from a shaken start with no symmetry. The shaken one ended no lower, to within 5 meV, so r²SCAN then relaxed the other. Longer repeats and other packings weren't searched, so it needn't be the lowest form, and a real film might reconstruct or break up. One H atom in each repeat was then set on the upper face at 6 places in turn, and the whole film was shaken and relaxed in PBEsol. Those ended up to 0.04 eV apart, and r²SCAN relaxed the lowest, in any symmetry that it nearly had and that cost it no energy. It did the same for the next that was over 0.02 eV higher, and this is the lower of the two. Other coverages, other orders and starts beneath the face weren't tried. The cover has one atom in each repeat of the bare film, or 5.8 per nm². It's perfectly ordered, so it changes the bands but scatters nothing. Its atoms lie 4.5 Å apart, in rows that are 3.9 Å apart and run at 60° to [10-1] and 30° to [1-21]. r²SCAN's relaxation has 0.1 eV of smearing, and k-points that span 40 Å or more. With those it also tried a start with parallel moments and one with mixed signs. No moment of 0.1 μB stayed that lowers the cell by 3 meV, so the final runs start with no spin.", "tests": "Our sums gave free electrons' exact conductance within 1% in one, two and three dimensions, but they can miscount at a node or a small gap, usually upwards, unless the mesh there is very fine. Several metals' bulk conductances are within about 1% of those that a second code, our DFT code, gave by another method, and CoSi's and CuAl2's within 3%. A finer mesh moved most tested bulks' by at most about 1%. In seven films, of Cu, Ru, Mo, NiAl, MoP, CoSi and NbAs, a cutoff of 600 eV, 5 Å more vacuum, denser k-points or a finer mesh for the bands moved r²SCAN's conductance by at most 1.1%, its excess energy by 0.4% and its work function by 0.03 eV (0.7%). ", "lab_check": "The conductance hasn't been checked against measurements. The work functions missed our check, on 24 clean faces of ten elements, in films of 1.5 nm or more, against Derry, Kern and Worth's recommended values (as arXiv:1902.07811 quotes them). On average r²SCAN's were 0.28 eV (5.9%) off, PBEsol's 0.20 eV (4.2%) and RPBE's 0.41 eV (8.7%), mostly too low, where our mark was 5%. Their changes between faces were 38 to 43% off, against a mark of 35%, though about 89% had the right sign.", "results": {"r²SCAN": {"ballistic_conductance_along": {"[10-1]": {"in_quanta_of_2e2_over_h_per_nm_of_width": 4.67, "per_area_of_the_cross_section_per_fOhm_m2": 0.496, "the_bulk's_per_fOhm_m2": 1.15, "over_the_bulk's": 0.431, "over_the_bare_film's": 0.624, "quanta_with_the_chemical_potential_shifted_by_eV": {"-0.2": 5.84, "-0.1": 5.64, "+0.1": 5.02, "+0.2": 3.99}, "conductivity_over_the_bulk's_if_all_states_had_one_lifetime": 0.121}, "[1-21]": {"in_quanta_of_2e2_over_h_per_nm_of_width": 4.82, "per_area_of_the_cross_section_per_fOhm_m2": 0.513, "the_bulk's_per_fOhm_m2": 1.19, "over_the_bulk's": 0.43, "over_the_bare_film's": 0.632, "quanta_with_the_chemical_potential_shifted_by_eV": {"-0.2": 5.98, "-0.1": 5.65, "+0.1": 5.34, "+0.2": 4.17}, "conductivity_over_the_bulk's_if_all_states_had_one_lifetime": 0.133}}, "density_of_states_at_the_chemical_potential_per_eV_and_atom_of_the_conductor": 0.733, "the_bulk's_density_of_states": 0.543, "mean_of_the_two_faces'_work_functions_eV": 4.06, "adsorption_energy_eV_per_atom": -0.84}, "PBEsol": {"lengths_scaled_by": 0.992, "ballistic_conductance_along": {"[10-1]": {"in_quanta_of_2e2_over_h_per_nm_of_width": 4.55, "per_area_of_the_cross_section_per_fOhm_m2": 0.488, "the_bulk's_per_fOhm_m2": 1.23, "over_the_bulk's": 0.395, "over_the_bare_film's": 0.625, "quanta_with_the_chemical_potential_shifted_by_eV": {"-0.2": 5.91, "-0.1": 5.6, "+0.1": 5.08, "+0.2": 4.46}, "conductivity_over_the_bulk's_if_all_states_had_one_lifetime": 0.115}, "[1-21]": {"in_quanta_of_2e2_over_h_per_nm_of_width": 4.74, "per_area_of_the_cross_section_per_fOhm_m2": 0.508, "the_bulk's_per_fOhm_m2": 1.28, "over_the_bulk's": 0.398, "over_the_bare_film's": 0.639, "quanta_with_the_chemical_potential_shifted_by_eV": {"-0.2": 5.97, "-0.1": 5.71, "+0.1": 5.32, "+0.2": 4.52}, "conductivity_over_the_bulk's_if_all_states_had_one_lifetime": 0.124}}, "density_of_states_at_the_chemical_potential_per_eV_and_atom_of_the_conductor": 0.711, "the_bulk's_density_of_states": 0.584, "mean_of_the_two_faces'_work_functions_eV": 4.13, "adsorption_energy_eV_per_atom": -0.84}, "RPBE": {"lengths_scaled_by": 1.0062, "ballistic_conductance_along": {"[10-1]": {"in_quanta_of_2e2_over_h_per_nm_of_width": 4.72, "per_area_of_the_cross_section_per_fOhm_m2": 0.499, "the_bulk's_per_fOhm_m2": 1.17, "over_the_bulk's": 0.428, "over_the_bare_film's": 0.652, "quanta_with_the_chemical_potential_shifted_by_eV": {"-0.2": 5.77, "-0.1": 5.72, "+0.1": 5.02, "+0.2": 4.02}, "conductivity_over_the_bulk's_if_all_states_had_one_lifetime": 0.121}, "[1-21]": {"in_quanta_of_2e2_over_h_per_nm_of_width": 4.9, "per_area_of_the_cross_section_per_fOhm_m2": 0.518, "the_bulk's_per_fOhm_m2": 1.21, "over_the_bulk's": 0.428, "over_the_bare_film's": 0.664, "quanta_with_the_chemical_potential_shifted_by_eV": {"-0.2": 5.85, "-0.1": 5.78, "+0.1": 5.3, "+0.2": 4.13}, "conductivity_over_the_bulk's_if_all_states_had_one_lifetime": 0.132}}, "density_of_states_at_the_chemical_potential_per_eV_and_atom_of_the_conductor": 0.799, "the_bulk's_density_of_states": 0.602, "mean_of_the_two_faces'_work_functions_eV": 3.9, "adsorption_energy_eV_per_atom": -0.63}}, "agreement_on_the_conductance_per_area": {"[10-1]": {"range_across_methods_as_percent_of_their_mean": 2, "it_is": "below the bulk's in every method"}, "[1-21]": {"range_across_methods_as_percent_of_their_mean": 2, "it_is": "below the bulk's in every method"}}, "inside_the_film": {"about": "In r²SCAN. The shares of the conductance along [10-1] weigh each state by its projections on the atoms' spheres, which favour d orbitals.", "layers": 8, "spacings_of_the_top_layers_in_the_bulk_and_here_A": [[0.911, 0.752], [0.911, 0.855], [0.91, 0.883]], "the_cover": {"atoms_per_nm2": 5.8, "height_over_the_conductor's_highest_atom_A": 0.95, "bonds_within_1.25_times_its_shortest_A": {"Mo": [1.85, 1.98]}, "percent_of_the_conductance": 0.2}, "percent_of_the_conductance_by_layer_from_the_top": [["Mo", 14.4], ["Mo", 7.9], ["Mo", 14.3], ["Mo", 5.8], ["Mo", 10.1], ["Mo", 16.3], ["Mo", 16.0], ["Mo", 15.1]]}, "structure_in_r²SCAN": {"repeat_A": [[4.4605, 0.0, 0.0], [2.2303, 3.8629, 0.0]], "currents'_directions": {"[10-1]": [1.0, 0.0, 0.0], "[1-21]": [0.0, -1.0, 0.0]}, "atoms_A": [["Mo", 2.109, 1.261, 7.761], ["Mo", -0.119, -0.026, 8.519], ["Mo", 4.338, 2.548, 9.305], ["Mo", 2.118, 1.266, 10.217], ["Mo", -0.128, -0.031, 11.24], ["Mo", 4.334, 2.546, 12.123], ["Mo", 2.082, 1.245, 12.977], ["Mo", -0.054, 0.012, 13.73], ["H", 1.449, 0.88, 14.678]]}, "run_times": ["r²SCAN relaxation of a bulk crystal, in VASP, 2 runs (1 atoms): 13 to 24 s each on 16 vCPUs (AMD EPYC).", "r²SCAN bands of a bulk crystal, in VASP (1 atoms): 185 s on 16 vCPUs (AMD EPYC).", "PBEsol relaxation of a bulk crystal, in VASP, 2 runs (1 atoms): 6 to 12 s each on 16 vCPUs (AMD EPYC).", "PBEsol bands of a bulk crystal, in VASP (1 atoms): 104 s on 16 vCPUs (AMD EPYC).", "RPBE relaxation of a bulk crystal, in VASP, 2 runs (1 atoms): 9 to 10 s each on 16 vCPUs (AMD EPYC).", "RPBE bands of a bulk crystal, in VASP (1 atoms): 79 s on 16 vCPUs (AMD EPYC).", "PBEsol relaxation of a film, in VASP, 10 runs (8 to 9 atoms): 52 to 1,258 s each on 16 vCPUs (AMD EPYC, Intel Xeon).", "r²SCAN relaxation of a film, in VASP, 3 runs (8 to 9 atoms): 349 to 752 s each on 16 vCPUs (AMD EPYC, Intel Xeon).", "r²SCAN single point of a film, in VASP, 7 runs (8 to 9 atoms): 119 to 1,274 s each on 16 vCPUs (AMD EPYC, Intel Xeon).", "r²SCAN bands of a film, in VASP, 2 runs (8 to 9 atoms): 8,972 to 16,201 s each on 16 vCPUs (AMD EPYC, Intel Xeon).", "r²SCAN single point of a bulk crystal, in VASP (1 atoms): 40 s on 16 vCPUs (AMD EPYC).", "PBEsol bands of a film, in VASP, 2 runs (8 to 9 atoms): 1,044 to 5,361 s each on 16 vCPUs (AMD EPYC, Intel Xeon).", "PBEsol single point of a bulk crystal, in VASP (1 atoms): 35 s on 16 vCPUs (AMD EPYC).", "RPBE bands of a film, in VASP, 2 runs (8 to 9 atoms): 890 to 2,927 s each on 16 vCPUs (AMD EPYC).", "RPBE single point of a bulk crystal, in VASP (1 atoms): 20 s on 16 vCPUs (AMD EPYC).", "PBEsol relaxation of a film, in VASP, which ended unfinished (9 atoms): 1,451 s on 16 vCPUs (Intel Xeon).", "r²SCAN relaxation of a molecule, in VASP, 2 runs (2 atoms): 26 to 31 s each on 16 vCPUs (AMD EPYC).", "r²SCAN single point of a molecule, in VASP (2 atoms): 12 s on 16 vCPUs (AMD EPYC).", "PBEsol single point of a film, in VASP (8 atoms): 75 s on 16 vCPUs (Intel Xeon).", "PBEsol relaxation of a molecule, in VASP, 2 runs (2 atoms): 6 to 11 s each on 16 vCPUs (AMD EPYC, Intel Xeon).", "PBEsol single point of a molecule, in VASP (2 atoms): 7 s on 16 vCPUs (AMD EPYC).", "RPBE single point of a film, in VASP (8 atoms): 104 s on 16 vCPUs (Intel Xeon).", "RPBE relaxation of a molecule, in VASP, 2 runs (2 atoms): 6 to 25 s each on 16 vCPUs (AMD EPYC).", "RPBE single point of a molecule, in VASP (2 atoms): 8 s on 16 vCPUs (AMD EPYC)."]}